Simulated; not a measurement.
{"material": "amorphous La₅₀Hf₄₀Bi₁₀ oxide", "nominal_atomic_percent": {"Bi": 3.7, "Hf": 14.81, "La": 18.52, "O": 62.96}, "how_its_cells_were_made": "The learned potential PET-MAD-S 1.6 cooled 6 melts of about 99 atoms (starting temperature 4400 to 4500 K) at 97 to 99 K/ps, with its pressure corrected to DFT's, to 45% of their starting temperature, and then to 300 K in a few ps. VASP, in r²SCAN+rVV10 without spin, then relaxed each glass's atoms and volume at 0 K. Springs kept the hot anions from pairing. So fast a quench leaves more disorder than a real glass has, and the composition may really crystallise or unmix.", "cells": 6, "density": {"method": "The volume that VASP's r²SCAN+rVV10 gave after the learned potential's quench.", "known_error": "It was 4% from the measured density (root mean square) in 45 oxide glasses and dense films.", "g_per_cm3": 7.66}, "thermal_conductivity": {"method": "Calculated by the harmonic theory of Allen and Feldman, in r²SCAN+rVV10 without spin, by our plane-wave PAW DFT code. That relaxed each cell's atoms again at its volume, to 0.003 eV/Å, and found its force constants by perturbation theory, at 500 eV and Γ. They were interpolated to 4×4×4 wavevectors, with the long-ranged forces of the Born charges. A mode's diffusivity sums its couplings to the others by the heat flux, and we gave that sum's delta function a Gaussian's standard deviation of 0.88 to 0.93 meV, which is four spacings of the lower half of the modes. The modes have Bose–Einstein statistics, and the structure is frozen at every temperature. Anharmonicity, the long free paths of sound waves, any electrons' heat and a film's interfaces are left out.", "known_error": "It usually reads low, and it failed its check on films. For about 55 bulk oxide glasses at room temperature, it gave a median 0.8 of the measured value, and 0.65 to 1.1 for eight in ten. About a quarter of those were measured as diffusivities, which we multiplied by our own heat capacities. For 19 oxide and nitride films the median was 0.8 too, but that range was 0.5 to 1.6, and it predicted the changes between one laboratory's films no better than assuming none. In–Zn and In–Ga–Zn oxides read 0.45 to 0.75, and no oxide of Hf or Zr could be checked. Other temperatures are nearly unchecked, and the cold values can be much lower still, as Si₃N₄'s was at 100 K.", "numerical_tests": "In tests on three to fourteen oxide cells each, other k-points, a higher cutoff or HSE06 moved the value at 300 K by under 2%. Twice the atoms moved Al₂O₃'s by 2%, and SiO₂'s by −1 ± 8%. VASP's force constants, with our own sum, agreed within 3% in two cells.", "cautions": ["Some of these results are doubtful; see the notes after them."], "at_300_k_w_per_m_k": 0.714, "its_standard_error_over_the_cells": 0.01, "by_cell_at_300_k_w_per_m_k": {"1": 0.769, "2": 0.717, "3": 0.671, "4": 0.689, "5": 0.73, "6": 0.71}, "thermal_diffusivity_at_300_k_mm2_per_s": 0.32, "by_temperature_w_per_m_k": {"100 K": 0.392, "150 K": 0.521, "200 K": 0.611, "250 K": 0.672, "300 K": 0.714, "400 K": 0.764, "500 K": 0.79, "600 K": 0.805}, "notes_on_the_results": {"cautions": ["In cell 6, some interpolated modes away from Γ are imaginary, and are left out."]}}, "minimum_thermal_conductivity": {"method": "Cahill and Pohl's formula, for comparison, with the speeds of sound from Voigt's averages of VASP's r²SCAN+rVV10 elastic constants. For those a learned potential proposed how the ions follow a strain.", "known_error": "For about 75 oxides and nitrides, the value at 300 K was a median 1.0 times the measured one, and 0.7 to 1.6 for eight in ten. Such cells' Young's moduli average about a fifth under the measured ones, so the speeds are probably a tenth low.", "longitudinal_and_transverse_speeds_km_per_s": [4.26, 2.19], "at_300_k_w_per_m_k": 0.73, "at_high_temperature_w_per_m_k": 0.78}, "thermodynamics": {"method": "Our harmonic sums over the same r²SCAN+rVV10 modes of our DFT code, at constant volume.", "known_error": "They weren't checked against measurements. They leave out anharmonicity, expansion, the glass transition and the configurational entropy.", "heat_capacity_j_per_g_k": {"100 K": 0.142, "150 K": 0.2, "200 K": 0.242, "250 K": 0.271, "300 K": 0.291, "400 K": 0.316, "500 K": 0.329, "600 K": 0.337}, "vibrational_entropy_at_300_k_j_per_k_and_mole_of_atoms": 24.5, "zero_point_energy_mev_per_atom": 55.9}, "vibrations": {"method": "Our sums over the same harmonic r²SCAN+rVV10 modes and Allen–Feldman diffusivities of our DFT code, with the cells pooled. A participation ratio is 1 where all atoms share a mode's energy equally.", "known_error": "They weren't checked against measurements. In four cells of various glasses, VASP's wavenumbers agreed within about 5 cm⁻¹ (root mean square). So small a cell describes the lowest band poorly, and overstates a localised mode's participation ratio.", "columns": ["per cent of the modes", "their mean diffusivity in mm²/s", "per cent of the conductivity at 300 K", "their mean participation ratio at Γ", "per cent of the infrared intensity at Γ, by the Born charges of every cell"], "by_wavenumber_per_cm": {"0 to 50": [3.3, 0.642, 8.2, 0.22, 0.3], "50 to 100": [11.9, 0.415, 18.7, 0.26, 1.6], "100 to 150": [12.0, 0.362, 16.2, 0.3, 3.7], "150 to 200": [10.4, 0.271, 10.2, 0.35, 6.6], "200 to 250": [8.6, 0.224, 6.7, 0.34, 10.9], "250 to 300": [8.3, 0.272, 7.5, 0.34, 20.9], "300 to 350": [8.0, 0.304, 7.7, 0.32, 18.4], "350 to 400": [7.3, 0.299, 6.4, 0.31, 11.0], "400 to 450": [6.8, 0.291, 5.4, 0.29, 7.1], "450 to 500": [6.0, 0.298, 4.5, 0.28, 6.3], "500 to 550": [5.5, 0.301, 3.8, 0.27, 5.5], "550 to 600": [4.4, 0.293, 2.7, 0.26, 4.2], "600 to 650": [2.7, 0.277, 1.4, 0.2, 1.7], "650 to 700": [2.5, 0.107, 0.5, 0.15, 0.8], "700 to 750": [1.6, 0.065, 0.2, 0.1, 0.5], "750 to 800": [0.6, 0.019, 0.0, 0.05, 0.4], "800 to 850": [0.1, 0.006, 0.0, 0.03, 0.0]}}, "dielectric_response": {"method": "Perturbation theory in r²SCAN+rVV10 by our DFT code, on a shifted 2×2×2 mesh, with the ions' part from the harmonic modes at Γ. One soft mode can dominate that part in a cell, so these are medians over every cell.", "known_error": "These weren't themselves checked against measurements. In 356 oxide cells both constants were a median 2% above those of a method in VASP, whose static constant erred by about 25% against measured oxides. That one was 1.6 to 1.8 times too high for five of nine films with much La or Zr, and only 0.4 to 0.6 of the four highest measured constants, those of Nb₂O₅, SrTa₂O₆, LaLuO₃ and a bismuth borate.", "electronic_dielectric_constant": 4.39, "static_dielectric_constant": 23.8, "mean_born_charges_e": {"Bi": 3.88, "Hf": 4.79, "La": 4.19, "O": -2.59}}, "run_times": ["r²SCAN+rVV10 relaxation, perturbation theory with a field and Allen–Feldman sums in our DFT code, 6 runs (97 to 100 atoms): 792 to 997 s each on 16 vCPUs (AMD EPYC)."]}